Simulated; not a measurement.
{"material": "Cu(001) on CaF₂(111) (fluorite structure)", "family": "metal films on oxides and halides", "design": {"metal": "Cu(001)", "substrate": "CaF2(111)"}, "interface": "Cu(001) on CaF₂(111) (fluorite structure)", "metal_structure": "fcc", "model": "A clean film on a clean face, at 0 K. It is strained to a common cell with at least six of its atoms to a layer, and never to a smaller one or a multiple of that, even where the two lattices match, so it usually meets the face at many different sites. The work of adhesion is the work to part them, or twice the metal's surface energy if that is less. The contact angle follows from it by the Young–Dupré equation.", "method": "r²SCAN+rVV10 with PAW at 450 eV, in the DFT code. The learned potential PET-MAD searched for the face's reconstruction and the film's placing, and DFT relaxed the lowest that it found, with the ceramic's lower half held and the film's outer layers rigid. There is no dipole correction. Each material's crystal and surface energy, and an insulator's band edges, were calculated once beforehand, and aren't among this design's timed runs.", "check_against_measurements": {"summary": "The work of adhesion was compared with published wetting, mostly read at second hand (Harding 1970, Ogino 1973, Li 1992, Gladkikh 2015, and others). Nearly all is of liquid drops, whose works were divided by 0.78, the median ratio of the liquids' measured tensions to the calculated surface energies. On 46 pairs, changes were 0.73 J/m² off, against 0.84 for predicting none, but changes of substrate alone were no better than predicting none, and Fe, Co and Ni on silica came out about 1 J/m² too low. So the least change is supported only for a change of metal. A single contact angle, fitted to all pairs, does better, at 0.60. Pairs that reacted in the laboratory were left out, though some are allowed here, such as Ti on MgO. The angle was not scored, and the height and the barrier are unchecked. Three pairs that were found later, on Y₂O₃ and BaTiO₃, were missed by 0.4 to 0.6 J/m², and leave those figures nearly as they are. Only 16 of the listed crystals were compared, so the rest are unchecked, as are films of Sb, Bi and compounds.", "properties": {"work of adhesion": {"bar": "missed, with an error in a change of 0.73 J/m² where at most 0.45 was allowed, and 73% of signs right where 80% were needed", "least_change_taken_as_resolved": "0.8 J/m²"}}, "failed": {"a work of adhesion's change between two substrates": "an error in a change of 0.68 J/m², against a bar of 0.45 and 0.60 for predicting no change"}}, "work_of_adhesion_J_per_m2": 0.46, "work_to_part_J_per_m2": 0.46, "work_to_part_before_sides_relax_J_per_m2": 0.49, "work_to_part_by_PET_MAD_J_per_m2": 0.37, "contact_angle_degrees": 141, "metal_surface_energy_J_per_m2": 2.02, "ceramic_surface_energy_mean_of_both_faces_J_per_m2": 0.6, "first_layer_above_highest_ceramic_atom_angstrom": 2.37, "first_layer_to_nearest_ceramic_atom": {"Cu–F": {"least_angstrom": 2.31, "mean_angstrom": 2.79}, "Cu–Ca": {"least_angstrom": 3.3, "mean_angstrom": 3.5}}, "in_the_top_angstrom_of_a_cell_of_the_bare_face": "1 F and 1 Ca", "area_angstrom2": 76.2, "film_principal_strains": [0.0357, -0.0328], "angle_as_laid_between_film_shortest_in_plane_bond_and_face_shortest_repeat_degrees": 0.0, "k_mesh": [4, 3, 1], "electron_barrier_with_HSE06_edges_eV": 3.72, "ceramic_HSE06_gap_on_its_mesh_eV": 9.53, "barrier_range_over_the_middle_atoms_eV": 0.09, "barrier_definition": "The bulk's HSE06 conduction edge, lined up on the electrostatic potential at the slab's middle atoms, less the slab's r²SCAN+rVV10 Fermi level. The range is the span of those atoms' line-ups. That span is between single sites of a thin, relaxed slab, and isn't the mean's error. In 173 test designs the innermost atoms alone moved the mean by at most about 0.25 eV.", "bulk_HSE06_and_r2SCAN_edges_seconds_on_16_CPUs": 4, "structure_relaxed_by_PET_MAD": {"cell_angstrom": [[-3.83, 6.633, 0.0], [-7.66, -6.633, 0.0], [0.0, 0.0, 26.649]], "elements": ["F", "F", "F", "F", "F", "F", "Ca", "Ca", "Ca", "Ca", "Ca", "Ca", "F", "F", "F", "F", "F", "F", "F", "F", "F", "F", "F", "F", "Ca", "Ca", "Ca", "Ca", "Ca", "Ca", "F", "F", "F", "F", "F", "F", "F", "F", "F", "F", "F", "F", "Ca", "Ca", "Ca", "Ca", "Ca", "Ca", "F", "F", "F", "F", "F", "F", "Cu", "Cu", "Cu", "Cu", "Cu", "Cu", "Cu", "Cu", "Cu", "Cu", "Cu", "Cu", "Cu", "Cu", "Cu", "Cu", "Cu", "Cu", "Cu", "Cu", "Cu", "Cu", "Cu", "Cu", "Cu", "Cu", "Cu", "Cu", "Cu", "Cu", "Cu", "Cu", "Cu", "Cu", "Cu", "Cu", "Cu", "Cu", "Cu", "Cu", "Cu", "Cu", "Cu", "Cu", "Cu", "Cu", "Cu", "Cu"], "positions_angstrom": [[-3.825, 2.212, 5.5], [-9.57, -1.105, 5.5], [-1.91, -1.105, 5.5], [-7.655, -4.422, 5.5], [-5.74, -1.105, 5.5], [-7.655, 2.212, 5.5], [-5.743, 1.104, 6.313], [-3.828, 4.42, 6.313], [-3.828, -2.213, 6.313], [-1.914, 1.104, 6.313], [-7.658, -2.213, 6.313], [-9.573, 1.104, 6.313], [-7.657, -0.0, 7.116], [-5.742, 3.316, 7.116], [-5.742, -3.317, 7.116], [-3.827, -0.0, 7.116], [-9.572, -3.317, 7.116], [-11.487, -0.0, 7.116], [-5.744, 1.105, 8.659], [-3.829, 4.422, 8.659], [-3.829, -2.211, 8.659], [-1.914, 1.105, 8.659], [-7.659, -2.211, 8.659], [-9.574, 1.105, 8.659], [-7.66, 0.0, 9.454], [-5.745, 3.317, 9.454], [-5.745, -3.317, 9.454], [-3.83, 0.0, 9.454], [-1.915, 3.317, 9.454], [0.0, 0.0, 9.454], [-3.82, 2.21, 10.298], [-9.56, -1.102, 10.311], [-1.93, -1.106, 10.291], [-7.66, -4.413, 10.3], [-5.743, -1.1, 10.318], [-7.669, 2.205, 10.32], [-7.632, -0.01, 11.922], [-5.722, 3.309, 11.853], [-5.757, -3.289, 11.891], [-3.839, 0.023, 11.887], [-1.932, 3.318, 11.89], [-3.845, 6.626, 11.838], [-3.828, 2.224, 12.611], [-9.584, -1.089, 12.618], [-1.927, -1.113, 12.59], [-7.661, -4.43, 12.6], [-5.729, -1.102, 12.647], [-7.666, 2.216, 12.632], [-5.705, 1.176, 13.539], [-3.857, 4.484, 13.519], [-3.776, -2.223, 13.446], [-1.884, 1.064, 13.513], [-7.717, -2.257, 13.546], [-9.62, 1.105, 13.428], [-18.844, 0.648, 15.846], [-16.616, 1.758, 15.715], [-14.359, 2.864, 15.829], [-19.758, -2.653, 15.682], [-17.534, -1.542, 15.894], [-15.328, -0.444, 15.819], [-13.086, 0.671, 15.654], [-18.479, -4.885, 15.821], [-16.282, -3.762, 15.861], [-17.9, 3.985, 15.77], [-15.622, 5.06, 15.667], [-21.057, -0.45, 15.855], [-20.582, 1.207, 17.586], [-18.336, 2.33, 17.554], [-16.127, 3.428, 17.507], [-13.878, 4.516, 17.545], [-19.314, -1.026, 17.565], [-17.065, 0.137, 17.569], [-14.833, 1.213, 17.542], [-12.594, 2.312, 17.508], [-18.045, -3.223, 17.57], [-15.779, -2.096, 17.58], [-13.538, -0.982, 17.503], [-11.355, 0.078, 17.518], [-18.826, 0.659, 19.368], [-16.592, 1.764, 19.368], [-14.358, 2.87, 19.368], [-19.784, -2.658, 19.368], [-17.55, -1.552, 19.368], [-15.315, -0.447, 19.368], [-13.081, 0.659, 19.368], [-18.507, -4.869, 19.368], [-16.273, -3.763, 19.368], [-17.869, 3.976, 19.368], [-15.635, 5.081, 19.368], [-21.06, -0.447, 19.368], [-20.582, 1.212, 21.149], [-18.347, 2.317, 21.149], [-16.113, 3.423, 21.149], [-13.879, 4.528, 21.149], [-19.305, -0.999, 21.149], [-17.071, 0.106, 21.149], [-14.837, 1.212, 21.149], [-12.603, 2.317, 21.149], [-18.028, -3.21, 21.149], [-15.794, -2.105, 21.149], [-13.56, -0.999, 21.149], [-11.326, 0.106, 21.149]]}, "structure_relaxed_by_DFT": {"cell_angstrom": [[-3.83, 6.633, 0.0], [-7.66, -6.633, 0.0], [0.0, 0.0, 26.649]], "elements": ["F", "F", "F", "F", "F", "F", "Ca", "Ca", "Ca", "Ca", "Ca", "Ca", "F", "F", "F", "F", "F", "F", "F", "F", "F", "F", "F", "F", "Ca", "Ca", "Ca", "Ca", "Ca", "Ca", "F", "F", "F", "F", "F", "F", "F", "F", "F", "F", "F", "F", "Ca", "Ca", "Ca", "Ca", "Ca", "Ca", "F", "F", "F", "F", "F", "F", "Cu", "Cu", "Cu", "Cu", "Cu", "Cu", "Cu", "Cu", "Cu", "Cu", "Cu", "Cu", "Cu", "Cu", "Cu", "Cu", "Cu", "Cu", "Cu", "Cu", "Cu", "Cu", "Cu", "Cu", "Cu", "Cu", "Cu", "Cu", "Cu", "Cu", "Cu", "Cu", "Cu", "Cu", "Cu", "Cu", "Cu", "Cu", "Cu", "Cu", "Cu", "Cu", "Cu", "Cu", "Cu", "Cu", "Cu", "Cu"], "positions_angstrom": [[-3.825, 2.212, 5.5], [-9.57, -1.105, 5.5], [-1.91, -1.105, 5.5], [-7.655, -4.422, 5.5], [-5.74, -1.105, 5.5], [-7.655, 2.212, 5.5], [-5.743, 1.104, 6.313], [-3.828, 4.42, 6.313], [-3.828, -2.213, 6.313], [-1.914, 1.104, 6.313], [-7.658, -2.213, 6.313], [-9.573, 1.104, 6.313], [-7.657, -0.0, 7.116], [-5.742, 3.316, 7.116], [-5.742, -3.317, 7.116], [-3.827, -0.0, 7.116], [-9.572, -3.317, 7.116], [-11.487, -0.0, 7.116], [-5.744, 1.105, 8.659], [-3.829, 4.422, 8.659], [-3.829, -2.211, 8.659], [-1.914, 1.105, 8.659], [-7.659, -2.211, 8.659], [-9.574, 1.105, 8.659], [-7.66, 0.0, 9.454], [-5.745, 3.317, 9.454], [-5.745, -3.317, 9.454], [-3.83, 0.0, 9.454], [-1.915, 3.317, 9.454], [0.0, 0.0, 9.454], [-3.824, 2.208, 10.243], [-9.57, -1.107, 10.251], [-1.924, -1.108, 10.238], [-7.662, -4.42, 10.246], [-5.738, -1.102, 10.251], [-7.663, 2.207, 10.256], [-7.639, -0.022, 11.809], [-5.717, 3.311, 11.781], [-5.761, -3.296, 11.798], [-3.829, 0.017, 11.807], [-1.93, 3.307, 11.806], [-3.849, 6.622, 11.776], [-3.829, 2.214, 12.588], [-9.58, -1.102, 12.582], [-1.922, -1.115, 12.565], [-7.657, -4.429, 12.575], [-5.74, -1.105, 12.602], [-7.659, 2.207, 12.584], [-5.734, 1.136, 13.374], [-3.845, 4.458, 13.397], [-3.794, -2.23, 13.313], [-1.892, 1.073, 13.403], [-7.7, -2.242, 13.405], [-9.59, 1.1, 13.287], [-18.834, 0.651, 15.815], [-16.598, 1.756, 15.737], [-14.356, 2.864, 15.801], [-19.766, -2.653, 15.7], [-17.533, -1.551, 15.854], [-15.324, -0.452, 15.798], [-13.084, 0.668, 15.661], [-18.486, -4.88, 15.809], [-16.278, -3.767, 15.831], [-17.888, 3.974, 15.762], [-15.62, 5.061, 15.679], [-21.054, -0.442, 15.826], [-20.579, 1.205, 17.55], [-18.337, 2.322, 17.519], [-16.118, 3.426, 17.491], [-13.874, 4.517, 17.509], [-19.307, -1.017, 17.527], [-17.066, 0.119, 17.534], [-14.83, 1.209, 17.508], [-12.597, 2.309, 17.486], [-18.038, -3.22, 17.534], [-15.781, -2.103, 17.544], [-13.541, -0.991, 17.474], [-11.347, 0.082, 17.493], [-18.823, 0.655, 19.313], [-16.589, 1.76, 19.313], [-14.355, 2.866, 19.313], [-19.781, -2.662, 19.313], [-17.547, -1.557, 19.313], [-15.313, -0.451, 19.313], [-13.079, 0.655, 19.313], [-18.504, -4.873, 19.313], [-16.27, -3.768, 19.313], [-17.866, 3.971, 19.313], [-15.632, 5.077, 19.313], [-21.057, -0.451, 19.313], [-20.579, 1.207, 21.093], [-18.345, 2.313, 21.093], [-16.111, 3.418, 21.093], [-13.877, 4.524, 21.093], [-19.302, -1.004, 21.093], [-17.068, 0.102, 21.093], [-14.834, 1.207, 21.093], [-12.6, 2.313, 21.093], [-18.026, -3.215, 21.093], [-15.792, -2.109, 21.093], [-13.558, -1.004, 21.093], [-11.323, 0.102, 21.093]]}, "run_times": ["search of a film's placings with PET-MAD (102 atoms): 51 s on 16 vCPUs (AMD EPYC).", "r²SCAN+rVV10 relaxation of a slab, 5 runs (48 to 102 atoms): 27 to 285 s each on 16 vCPUs (AMD EPYC).", "r²SCAN+rVV10 levels of a slab (102 atoms): 78 s on 16 vCPUs (AMD EPYC)."]}